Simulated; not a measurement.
{"formula": "ZrNbO4", "space_group": "I4_1md", "property": "magnetic ordering temperature, exchange couplings and magnons", "method": {"name": "r²SCAN linear response, with a classical Monte Carlo", "program": "The DFT code and UppASD 6.0.2"}, "notes": ["These values belong to the calculated collinear order, which may well not be the real one, and another order would have others.", "The spins are turned slightly, with all the electrons free to relax, and the energy is mapped on E = −Σ J e·e over pairs of unit vectors, so a positive J favours parallel spins.", "The Curie–Weiss temperature is much rougher than an ordering temperature, and can have the wrong sign where couplings compete.", "A coupling's neighbours are the number of such pairs that an atom of its first site has, on average.", "The remaining notes are on the crystal's structure and ground state.", "Without a U, r²SCAN can turn an insulating oxide or halide with moments into a metal.", "r²SCAN can give a metal moments that are too large, or that the real one lacks, and can choose the wrong order."], "caution": "Some of these results are doubtful; see the notes after them.", "values": {"curie_temperature_K": 439, "mean_field_temperature_K": 671, "curie_weiss_temperature_K": 671, "model_keeps_the_order": true, "magnon_bandwidth_meV": 602, "spin_wave_stiffness_meV_Å2": 710, "exchange_stiffness_pJ_per_m": 3.8, "mean_spins_with_what_they_induce_μB": {"Nb": 1.0}, "chief_couplings": [{"pair": "Nb–Nb", "distance_Å": 3.77, "neighbours": 4, "J_meV": 40.3}, {"pair": "Nb–Nb", "distance_Å": 5.79, "neighbours": 8, "J_meV": 0.6}, {"pair": "Nb–Nb", "distance_Å": 6.36, "neighbours": 2, "J_meV": 6.4}, {"pair": "Nb–Nb", "distance_Å": 6.84, "neighbours": 2, "J_meV": 7.3}, {"pair": "Nb–Nb", "distance_Å": 6.84, "neighbours": 2, "J_meV": -1.4}, {"pair": "Nb–Nb", "distance_Å": 7.81, "neighbours": 8, "J_meV": -0.8}]}, "structure": {"cell": {"a": 6.839, "c": 6.364}, "sites": [["Zr", "4a", 0, 0, 0], ["Nb", "4a", 0, 0, 0.4985], ["O", "8b", 0, 0.2996, 0.5155], ["O", "8b", 0, 0.305, 0.0009]], "relaxed_in": "r²SCAN", "starting_structure": "a calculated one from the Alexandria database"}, "ground_state": {"method": "r²SCAN", "program": "dft", "energy_above_hull_meV_per_atom": 95, "magnetic_order": "ferromagnetic"}, "notes_on_the_results": {"notes": ["An oxide or a halide without a gap is often a false metal, whose couplings can be far from the real crystal's.", "In this calculation it is a metal. The moment on Zr (0.11 μB) counts as induced, and not as a spin. Induced moments are by Hirshfeld's partitioning.", "All of one atom's couplings add up to: Nb +174 meV. The model fades them out between 12 and 24 Å, and each sum is of the faded ones, though the chief couplings are given whole.", "In the model this order is stable against every small turn, so no spiral, canting or other order lies lower.", "Moments this small change their size as they turn, which the model leaves out, so the temperatures may be wrong by a factor of two or more.", "The magnons are from linear spin-wave theory without anisotropy. Their stiffness is the geometric mean of three principal values that run from 520 to 830 meV Å². The higher magnons would be broadened by the electrons' spin flips. The model holds these small moments at a fixed size, so its magnons may be far off.", "The response is on a k-mesh of 729 points, with a smearing of 0.1 eV.", "A metal's distant couplings converge slowly. In our test on 142 metals of up to 16 atoms, by the force theorem, a k-mesh 1.5 times as fine, with the couplings faded out by 36 Å, changed the mean-field temperature by a median 1%. It changed those stiffnesses and magnon speeds that we would give as values by a median 3%, and one in ten by over 14%, and it reversed the order's stability against small turns in 9 of the metals.", "The remaining notes are on the crystal's structure and ground state.", "Another structure of this formula, one from the Materials Project in space group C2/c, lies 15 meV per atom below the crystal."]}, "run_times": {"this_property": ["r²SCAN single point (12 atoms, 5×5×5 k-mesh, spin-polarised, light settings): 8 s on 4 vCPUs (AMD EPYC).", "r²SCAN single point with exchange couplings (12 atoms, 9×9×9 k-mesh, spin-polarised): 19 min on 8 vCPUs (Intel Xeon).", "UppASD, classical Heisenberg Monte Carlo temperature scan with the model's ground state and spin waves (2 spins and 754 couplings per cell, supercells of some thousands of spins): 4.8 min on 2 vCPUs (Intel Xeon).", "Together these used 2.7 vCPU-hours."]}}